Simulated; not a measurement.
{"formula": "HgZnTe2", "space_group": "Pmc2_1", "property": "surface energy and band edges", "of": {"face": "(0 1 0)", "termination": "HgTe, with Zn at 1.24 Å beneath it as cut"}, "method": {"name": "r²SCAN+rVV10 on a slab, with HSE06 for the band edges that are marked so", "program": "dft", "known_error": "In our tests on ten faces, ionisation energies were on average 0.4 eV off in HSE06 and 0.8 in r²SCAN, and up to 1.1 and 1.7 too low (MgO), and seven faces' affinities 0.3 and 0.4 eV off on average, and up to 0.9 and 1.2; the surface energy is untested."}, "notes": ["The cut breaks 6.2 Hg–Te (2.83 Å) bonds per nm², for the two new faces together.", "The slab is bare and stoichiometric. A learned potential (PET-OMat) chose its cut and starting positions, from which r²SCAN+rVV10 relaxed it, with its middle held. A reconstruction may have been missed.", "The remaining notes are on the crystal's structure and ground state.", "The ground state's two gaps alone don't show whether spin–orbit coupling has inverted the bands.", "Without spin–orbit coupling, a narrow gap in r²SCAN+rVV10 of a compound of Sb, Te, Hg or Tl can be too wide as well as too narrow.", "With spin–orbit coupling a gap in r²SCAN+rVV10 is usually too narrow, unless the bands are inverted, so it needn't be nearer the real one than the gap without."], "caution": "Some of these results are doubtful; see the notes after them.", "values": {"surface_energy_J_per_m2": 0.26, "ionisation_energy_eV": 5.11, "electron_affinity_eV": 4.55, "ionisation_energy_hse06_eV": 5.34, "electron_affinity_hse06_eV": 4.34, "gap_at_face_eV": 0.55, "tensile_surface_stress_averaged_over_directions_N_per_m": 0.3, "outer_atoms_move_out_from_slab_middle_A": {"Te": 0.24, "Hg": -0.64}}, "structure": {"cell": {"a": 4.421, "b": 7.71, "c": 7.327}, "sites": [["Hg", "2a", 0, 0.1731, 0], ["Zn", "2b", 0.5, 0.3364, 0.4907], ["Te", "2a", 0, 0.1769, 0.3834], ["Te", "2b", 0.5, 0.3497, 0.8512]], "relaxed_in": "r²SCAN+rVV10", "starting_structure": "a calculated one from the Alexandria database", "slab": {"atoms": 24, "thickness_A": 23.1, "surface_cell": {"a": 4.42, "b": 7.33, "gamma": 90.0}}}, "ground_state": {"method": "r²SCAN+rVV10", "program": "dft", "energy_above_hull_meV_per_atom": 13, "magnetic_order": "none"}, "notes_on_the_results": {"notes": ["The values leave out spin–orbit coupling, which takes the crystal's gap from 0.55 to 0.33 eV, and can move both band edges. If it inverts the bands, the real face may have states that cross the gap.", "Another cut of this face gives 0.35 J/m².", "The remaining notes are on the crystal's structure and ground state.", "Another structure of this formula, one built by analogy in space group I-42d, lies 10 meV per atom below the crystal."]}, "run_times": {"this_property": ["The learned potential PET-OMat, first guess at the structure, which DFT may not use (8 atoms): 9 s on 4 vCPUs (Intel Xeon).", "The learned potential PET-OMat, screening and relaxations of candidate slabs, 3 runs (at most 128 atoms): from 28 s (1 face) to 3.6 min (13 faces) on 16 vCPUs (AMD EPYC), summing to 4.8 min.", "r²SCAN+rVV10 relaxation in a fixed cell, 8 runs (cell with vacuum): from 22 s (24 atoms, 20 k-points, 4 steps) to 85 s (24 atoms, 20 k-points, 7 steps) on 16 vCPUs, summing to 7.5 min.", "r²SCAN+rVV10 single point, 8 runs: from 26 s (8 atoms, 140 k-points) to 54 s (16 atoms, 28 k-points, cell with vacuum) on 4 vCPUs (Intel Xeon), summing to 5.0 min.", "r²SCAN+rVV10 single point, 8 runs (cell with vacuum): from 23 s (24 atoms, 16 k-points) to 1.7 min (40 atoms, 16 k-points) on 16 vCPUs (Intel Xeon), summing to 6.8 min.", "r²SCAN+rVV10 single point with band energies, 4 runs (cell with vacuum): from 93 s (24 atoms, 28 k-points, bands at 26 k-points) to 3.1 min (40 atoms, 16 k-points, bands at 16 k-points) on 16 vCPUs (Intel Xeon), summing to 8.4 min.", "r²SCAN+rVV10 single point with band energies, 2 runs (8 atoms, bands at 1 k-point): 13 s (72 k-points) and 17 s (108 k-points) on 4 vCPUs (Intel Xeon).", "HSE06 single point, 5 runs: from 49 s (24 atoms, 6 k-points, cell with vacuum) to 5.3 min (24 atoms, 9 k-points, cell with vacuum) on 16 vCPUs, summing to 9.7 min.", "Together these used 10 vCPU-hours.", "These runs were for 4 cuts of its faces together."]}}